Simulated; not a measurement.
{"formula": "Rb2HgSe", "space_group": "Fm-3m", "property": "spin–orbit splittings at the band edges", "method": {"name": "r²SCAN with spin–orbit coupling", "program": "dft", "known_error": "In our tests on 11 semiconductors with no atom heavier than tellurium, r²SCAN's split-off energies were typically 5% under the measured ones (in Carrier and Wei, arXiv:cond-mat/0403409), while its gaps are usually too narrow, and its spin splittings have had only one test against measurement (Sakano et al., arXiv:1205.3005)."}, "notes": ["The bands, and so the gap, were made self-consistent with spin–orbit coupling, with no atom moved.", "The crystal has an inversion, which with time reversal keeps every level twofold, so no band's spins are split.", "The remaining notes are on the crystal's structure and ground state.", "The gap in r²SCAN+rVV10 is typically 20 to 30% too narrow, by our tests.", "With spin–orbit coupling a gap in r²SCAN+rVV10 is usually too narrow, so it needn't be nearer the real one than the gap without."], "caution": "Some of these results are doubtful; see the notes after them.", "values": {"r²SCAN_gap_without_the_coupling_eV": 2.32, "r²SCAN_gap_with_the_coupling_eV": 2.12, "valence_top_at": "L", "conduction_bottom_at": "L", "valence_spin_splitting_meV": 0, "valence_spin_splitting_coefficient_α_eV_Å": 0, "conduction_spin_splitting_meV": 0, "conduction_spin_splitting_coefficient_α_eV_Å": 0}, "structure": {"cell": {"a": 8.158}, "sites": [["Rb", "8c", 0.25, 0.25, 0.25], ["Hg", "4a", 0, 0, 0], ["Se", "4b", 0.5, 0.5, 0.5]], "relaxed_in": "r²SCAN+rVV10", "starting_structure": "a calculated one from the Alexandria database"}, "ground_state": {"method": "r²SCAN+rVV10", "program": "dft", "energy_above_hull_meV_per_atom": 38, "magnetic_order": "none"}, "notes_on_the_results": {"notes": ["Without the coupling, the valence edge at L has three levels within 368 meV. With it, the second pair of levels there lies 293 meV lower than the first, and the third 537 meV lower. The closest fit to one threefold level has a split-off energy of 299 meV. That doesn't count as a value, since levels so far apart may be unrelated, and fit by chance.", "Without the coupling, the conduction edge isn't a threefold level that lies clear of the other bands, so it gets no split-off energy."]}, "run_times": {"this_property": ["r²SCAN single point, 2 runs (4 atoms): 7 s (4×4×4 k-mesh) and 7 s (7×7×7 k-mesh) on 4 vCPUs (Intel Xeon).", "r²SCAN single point with band energies, 4 runs (4 atoms, 4×4×4 k-mesh): from 5 s (bands at 11 k-points) to 8 s (bands at 34 k-points) on 4 vCPUs (Intel Xeon), summing to 24 s.", "r²SCAN+SOC single point with band energies (4 atoms, 4×4×4 k-mesh, with a search for the band edges over many further k-points): 3 s on 16 vCPUs (AMD EPYC).", "Together these used 3.3 vCPU-minutes."]}}